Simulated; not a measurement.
{"formula": "K2UO4", "space_group": "I4/mmm", "property": "point defect", "of": {"defect": "F on O's site", "site": ["O", "4e", 0, 0, 0.146]}, "method": {"name": "HSE06 supercell at one k-point, with the atoms held where r²SCAN left them after a search in PBEsol, and corrected for its size", "program": "VASP 6.6.1, with our DFT code for the band gap and the permittivities, and pydefect 0.10.1 for the correction"}, "notes": ["Only the nearest neighbours are listed, so longer bonds may be left out.", "The remaining notes are on the crystal's structure and ground state.", "Where empty 5f levels set the gap, that in r²SCAN can be far narrower than a hybrid functional's, and we haven't tested it against measurement.", "With spin–orbit coupling a gap in r²SCAN is usually too narrow, so it needn't be nearer the real one than the gap without."], "caution": "Some of these results are doubtful; see the notes after them.", "values": {"host_band_gap_eV": 3.92, "stable_charges": [1, 0], "transition_levels": [{"charges": "+1/0", "above_valence_band_eV": 2.28, "below_conduction_band_eV": 1.64}]}, "structure": {"cell": {"a": 4.34, "c": 13.2}, "sites": [["K", "4e", 0, 0, 0.3491], ["U", "2a", 0, 0, 0], ["O", "4c", 0, 0.5, 0], ["O", "4e", 0, 0, 0.146]], "relaxed_in": "r²SCAN", "starting_structure": "a measured one from the Crystallography Open Database"}, "ground_state": {"method": "r²SCAN", "program": "our DFT code", "energy_above_hull_meV_per_atom": 0, "magnetic_order": "none"}, "notes_on_the_results": {"notes": ["Charges from +1 to −1 were calculated, in a supercell of 49 atoms whose images lie 9.5 Å apart. There, at one mean-value k-point, away from Γ, VASP relaxed ten defect structures with PBEsol, and then, with r²SCAN, the best at each charge that the defect held. A relaxation stops, often at its first step in the second functional, once it is predicted to gain under 4 meV more in the first or 8 meV in the second, and that gain is counted. One that runs out of steps may have up to 50 meV left. The size correction (after Kumagai and Oba) uses a static permittivity of 6.1 to 14.8 by axis. Of two sites it is on the one that is lowest at a charge of +1, by 0.31 eV in PBEsol. Its other charges were started only there, and on another site its levels may differ.", "VASP then ran HSE06 on two of the defect's structures and on the perfect cell, with the atoms held. Those are the states that were stable in r²SCAN or might become so, and the hybrid hasn't tested any other charge. The valence-band top is the perfect cell's highest level, moved by r²SCAN's step from its k-point to the true top, and the gap of 3.9 eV is HSE06's by our DFT code. These values leave out spin–orbit coupling, which narrows the ground state's gap by 0.57 eV.", "As the Fermi level rises through the gap, the defect's charge goes from +1 to 0. (+1/0) lies 2.28 eV above the valence-band top and 1.64 eV below the conduction-band bottom. No negative state was found to be stable in the gap.", "Counting from the valence-band top, the study from r²SCAN's energies, in the same gap, has (+1/0) at 2.36 eV.", "At a charge of +1, it has 1 U at 2.21 Å and 1 K at 2.55 Å, where O had 1 U at 1.93 Å and 1 K at 2.68 Å. At a charge of 0, with one unpaired electron and 88% of the atoms' spin on one U, it has 1 U at 2.27 Å and 1 K at 2.52 Å, where O had 1 U at 1.93 Å and 1 K at 2.68 Å, and lies 0.3 Å off the site.", "Much of the conduction-band bottom lies on U, whose 5f levels r²SCAN misplaces, so the defect's levels are less sure than usual. At a charge of −1 the extra electrons spread widely from each of the search's usual starting structures that settled in PBEsol, whose conduction band lies too low. A DX centre isn't ruled out.", "HSE06 often makes so wide a gap too narrow, by a few tenths of an eV or, in the widest, by over 2 eV, so levels may lie further from one edge or both than is given, and one just inside the true gap may be missed."], "on_the_method": {"known_error": "Twenty donors' levels were 0.13 eV from measured ones on average, but the eight deeper than 0.1 eV were 0.3 off and the worst 1.2."}}, "run_times": {"this_property": ["Our DFT code, r²SCAN single point (7 atoms, 72 k-points): 5 s on 4 vCPUs (AMD EPYC).", "Our DFT code, HSE06 single point (7 atoms, 72 k-points): 16 s on 16 vCPUs (AMD EPYC).", "Our DFT code, r²SCAN single point with band energies (7 atoms, 147 k-points, bands at 4 k-points): 8 s on 4 vCPUs (AMD EPYC).", "Our DFT code, r²SCAN DFPT Γ-point phonons, permittivity and Born charges with their ground state (7 atoms, 147 k-points, 256-point k-mesh for the field's response in a reduced basis, 576-point k-mesh for the sum of the electric susceptibility): 1.9 min on 16 vCPUs (AMD EPYC).", "pydefect, finite-size charge corrections, 11 runs: 2 to 3 s each on 4 vCPUs (AMD EPYC), summing to 29 s.", "Its runs, timed or not, include those on the perfect crystal, and the semilocal search for the defect's structures."]}}